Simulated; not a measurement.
{"formula": "Na3Cr3SiS8", "space_group": "R-3m", "property": "effective masses", "method": {"name": "r²SCAN without spin–orbit coupling or phonons, as the bare bands' conductivity masses, averaged over each edge's carriers at 300 K", "program": "The DFT code and BoltzTraP2 26.3.1", "known_error": "We have no test on magnets, whose masses depend strongly on the functional."}, "notes": ["A carrier's mass is the harmonic mean over directions.", "The distance to the next band is the least at one k-point, among the states within 0.1 eV of the edge.", "The masses are averaged over magnetic domains.", "The moments are held in their order, which a real crystal may have lost at 300 K. Another order, even of nearly the same energy, can halve or double a heavy mass.", "The remaining notes are on the crystal's structure and ground state.", "r²SCAN can choose the wrong magnetic order, or give one to a crystal that really has none."], "caution": "The crystal's structure or ground state is in some doubt; see the notes after the results.", "values": {"electron_mass_mₑ": 0.89, "electron_masses_by_direction_mₑ": {"in the ab plane": 0.66, "along c": 3.0}, "electron_density_of_states_mass_mₑ": 1.0, "effective_density_of_conduction_states_at_300_K_per_cm3": 2.6e+19, "distance_to_the_next_conduction_band_of_its_spin_eV": 0.37, "hole_mass_mₑ": 2.6, "hole_masses_by_direction_mₑ": {"in the ab plane": 1.8, "along c": 35}, "hole_density_of_states_mass_mₑ": 4.0, "effective_density_of_valence_states_at_300_K_per_cm3": 2e+20, "distance_to_the_next_valence_band_of_its_spin_eV": 0.0}, "structure": {"cell": {"a": 6.984, "c": 19.878}, "sites": [["Na", "9d", 0.5, 0, 0.5], ["Cr", "9e", 0.5, 0, 0], ["Si", "3a", 0, 0, 0], ["S", "6c", 0, 0, 0.2666], ["S", "18h", 0.1609, 0.8391, 0.0646]], "relaxed_in": "r²SCAN", "starting_structure": "a calculated one from the Alexandria database"}, "ground_state": {"method": "r²SCAN", "program": "dft", "energy_above_hull_meV_per_atom": 13, "magnetic_order": "antiferromagnetic"}, "notes_on_the_results": {"notes": ["The magnetic cell is twice as large as the crystal's primitive cell. That folds the bands, so the next band can be the same one, brought from another wavevector.", "The remaining notes are on the crystal's structure and ground state.", "In its magnetic order, a distortion strains the crystal by up to 0.3% and shifts atoms by up to 0.03 Å, which is averaged out in the structure that is given.", "Without a U, the gap in r²SCAN of a compound with moments on an open d shell can be several times too narrow."]}, "run_times": {"this_property": ["r²SCAN single point with band energies, 6 runs (30 atoms, 100 k-points, spin-polarised): from 31 s (bands at 33 k-points) to 9.1 min (bands at 255 k-points) on 16 vCPUs, summing to 25 min.", "BoltzTraP2, band interpolation and Boltzmann transport (30 atoms, 18 bands, 727 irreducible k-points): 24 s on 4 vCPUs (AMD EPYC).", "Together these used 6.6 vCPU-hours."]}}